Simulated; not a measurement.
{"formula": "TaNb2Rh", "space_group": "P4_2/mmc", "property": "Bader charges", "method": {"name": "r²SCAN, with Bader's analysis of the density", "program": "our DFT code", "known_error": "In our tests on over 100 crystals, our DFT code's and VASP's mean charges of an element differed by 0.01 e in the median, and by about 0.3 e at most, in perchlorates, where our DFT code's match a calculation with all the electrons."}, "notes": ["A Bader charge is not an oxidation state: in a salt it's usually smaller, and in an alloy it also counts how the atoms share the space.", "Our own script averages the atoms' charges, and gives any maximum of the density on a bond between two like atoms of a non-metal or metalloid to those atoms.", "Electrons between the atoms, as in an electride, count as an atom's unless the density has a maximum there.", "The values leave out spin–orbit coupling."], "values": {"mean_charges_e": {"Ta": 0.54, "Nb": 0.64, "Rh": -1.82}, "mean_basin_volumes_Å3": {"Ta": 16.3, "Nb": 15.3, "Rh": 21.1}}, "structure": {"cell": {"a": 5.126, "c": 5.183}, "sites": [["Ta", "2e", 0, 0, 0.25], ["Nb", "4k", 0.2492, 0.5, 0.5], ["Rh", "2c", 0, 0.5, 0]], "relaxed_in": "r²SCAN", "starting_structure": "a calculated one from the Open Quantum Materials Database"}, "ground_state": {"method": "r²SCAN", "program": "our DFT code", "energy_above_hull_meV_per_atom": 0, "magnetic_order": "none"}, "run_times": {"this_property": ["Our DFT code, r²SCAN single point with Bader charges (8 atoms, 640 k-points): 25 s on 4 vCPUs (AMD EPYC)."]}}